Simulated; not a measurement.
{"formula": "ScW4Mo5", "space_group": "P4/mmm", "property": "orbital make-up of the electronic states", "method": {"name": "r²SCAN, with Löwdin's projections of the states", "program": "our DFT code", "known_error": "In our tests on 61 crystals, our DFT code and VASP agreed within 0.05 eV on a centre and 1 point on a share nine times in ten, but another choice of orbitals often changes a share by 10 to 60% of itself, and typically moves a centre by 0.1 eV, or by 0.3 for an early metal's d and 0.7 for a metal's p."}, "notes": ["Our DFT code projects the states on free atoms' orbitals, made orthogonal by Löwdin's method, and our own script averages over energy, so counts and shares are approximate.", "A shell's centre is the mean energy of the middle 80% of its filled states, over all its element's atoms, and its marks are the means around their 10% and 90% points. Its count includes its share of the bonds, so a formally empty shell has one too.", "Energies are from the Fermi level, and states are counted down to −17 eV. A shell may have gaps between its marks, so its centre is a mean and needn't be a level. Weight in a distant band can pull a mark far out, and the centre too.", "Densities of states are of both spins, and are converged to about 5%, except beside narrow peaks and in dips. Those at the Fermi level are averaged over about 0.1 eV, so beside a steep edge they take in its tail.", "The rest of the states lies in shells that aren't named, such as most elements' outer s, or in no orbital, as between the atoms. Most metals' empty p shells aren't projected on, so their neighbours' counts and shares take in part of that weight.", "The d shell of Sc is wide enough to take in part of the neighbours' states, so its weight in the filled states and at the Fermi level can be too high.", "These states are calculated without spin–orbit coupling, which would split W 5d."], "structure": {"cell": {"a": 3.17, "c": 16.129}, "sites": [["Sc", "1a", 0, 0, 0], ["W", "2g", 0, 0, 0.2048], ["W", "2g", 0, 0, 0.4019], ["Mo", "1d", 0.5, 0.5, 0.5], ["Mo", "2h", 0.5, 0.5, 0.1142], ["Mo", "2h", 0.5, 0.5, 0.3058]], "relaxed_in": "r²SCAN", "starting_structure": "a calculated one from the Alexandria database"}, "values": {"filled_shells": {"Sc 3d": {"electrons_per_atom": 1.9, "centre_eV": -1.23, "lower_mark_eV": -3.2, "upper_mark_eV": -0.2}, "W 5d": {"electrons_per_atom": 4.8, "centre_eV": -2.87, "lower_mark_eV": -4.8, "upper_mark_eV": -1.0}, "Mo 4d": {"electrons_per_atom": 5.3, "centre_eV": -2.53, "lower_mark_eV": -4.7, "upper_mark_eV": -0.6}}, "states_at_the_fermi_level_per_eV_per_atom": 0.51, "mean_states_per_eV_per_atom_in_ranges_from_the_fermi_level": {"−1.5 to 0 eV": 0.9, "−0.3 to 0 eV": 0.75, "0 to 0.3 eV": 0.52, "0 to 1.5 eV": 0.61}, "shares_at_the_fermi_level_percent": {"Mo 4d": 48, "W 5d": 19, "Sc 3d": 13, "the rest": 20}, "states_at_the_fermi_level_per_eV_per_atom_of_its_element": {"Sc 3d": 0.67, "W 5d": 0.24, "Mo 4d": 0.49}}, "ground_state": {"method": "r²SCAN", "program": "our DFT code", "energy_above_hull_meV_per_atom": 42, "magnetic_order": "none"}, "notes_on_the_results": {"notes": ["Within 1.5 eV of the Fermi level the density of states, per eV and atom and averaged over about 0.1 eV, is highest (1.19) at the lower end of that range. Within 1.5 eV of the Fermi level it is lowest (0.40) at +0.65 eV."]}, "run_times": {"this_property": ["Our DFT code, r²SCAN single point with density of states (10 atoms, 363 k-points, 1,764-point k-mesh for the density of states): 19 s on 16 vCPUs (AMD EPYC)."]}}